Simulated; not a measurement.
{"formula": "MoRu3", "space_group": "P6_3/mmc", "property": "electric field gradients and quadrupole couplings", "method": {"name": "r²SCAN", "program": "dft", "known_error": "In our tests on 74 crystals, 83 quadrupole couplings of various elements lay typically 10% from the measured ones, and within 25% four times in five, though small ones can be far off."}, "notes": ["The gradients are for atoms at rest. Vzz is the tensor's principal value of largest size. A coupling is the size of eQVzz/h, for the isotope's tabulated quadrupole moment Q (Stone, IAEA, INDC(NDS)-0833, 2021)."], "caution": "Some of these results are doubtful; see the notes after them.", "values": {"sites": {"Mo": {"Vzz_1e21_V_per_m2": -3.32, "asymmetry": 0.0, "Vzz_axis": "along c", "isotope": "95Mo", "quadrupole_coupling_size_MHz": 1.77, "highest_NQR_line_MHz": 0.53}, "Ru": {"Vzz_1e21_V_per_m2": -1.89, "asymmetry": 0.27, "isotope": "101Ru", "quadrupole_coupling_size_MHz": 21.0, "highest_NQR_line_MHz": 6.2}}}, "structure": {"cell": {"a": 5.462, "c": 4.325}, "sites": [["Mo", "2c", "1/3", "2/3", 0.25], ["Ru", "6h", 0.8333, 0.6666, 0.25]], "relaxed_in": "r²SCAN", "starting_structure": "a calculated one from the Materials Project"}, "ground_state": {"method": "r²SCAN", "program": "dft", "energy_above_hull_meV_per_atom": 0, "magnetic_order": "none"}, "notes_on_the_results": {"notes": ["By Löwdin's projections, Mo's d orbitals hold 5.19 electrons, and dxy + dx²−y² − (dxz + dyz)/2 − dz² is −0.05, with z along the axis of Vzz. These counts move charge from anions to cations, so they compare only between sites with like neighbours, and to about 0.03 electron. A positive imbalance makes Vzz more positive, but uneven p orbitals, which aren't counted, often outweigh it.", "At Ru, a coarser mesh of k-points may change the gradient by up to a quarter, or by 0.04 × 10²¹ V/m² where it is small."]}, "run_times": {"this_property": ["r²SCAN single point with electric field gradients (8 atoms, 4,275 k-points): 11 s on 16 vCPUs (Intel Xeon).", "r²SCAN single point with electric field gradients (8 atoms, 2,160 k-points): 17 s on 4 vCPUs (AMD EPYC).", "r²SCAN single point (8 atoms, 972 k-points): 15 s on 4 vCPUs (AMD EPYC).", "Together these used 5.1 vCPU-minutes."]}}